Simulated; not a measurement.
{"formula": "Ba2Ca3Sn4", "space_group": "P2_1/c", "property": "relaxed structure and formation energy", "method": {"name": "r²SCAN", "program": "dft", "known_error": "On alloys and other crystals with few anions or none in our tests, it missed measured formation enthalpies by 0.05 eV per atom and volumes by 1.5% on average. Its competing phases and elements may have used any of our builds. Put on one zero, their energies agreed within 0.13 meV per atom in nine of ten, but about one magnetic run in fifty ended in another state."}, "notes": ["A learned potential took the relaxation's first steps, and DFT finished it. No distortion of lower symmetry was looked for, except any that an order of spins or orbitals brings, so the crystal may be unstable against one.", "The values with spin–orbit coupling rest on a further run, with no atom moved. All the others leave it out.", "The hull is built from a list of measured and predicted phases of these elements, in the same method. Most of those were relaxed by a learned potential and then loosely by DFT, which in a few left the potential's cell as it was.", "The states at the Fermi level are averaged over about 0.1 eV.", "A label such as Ca1 counts that element's sites, in the structure's order.", "The formation energy is relative to bcc Ba, fcc Ca and grey Sn.", "Our list of phases has no other structure of this formula, so none was compared.", "r²SCAN puts grey tin, the reference for Sn, about 0.1 eV per atom too far below white tin, the metal (against the real difference in Mehl et al., arXiv:2010.07168). So a metal's formation energy can be about 0.1 eV too high for each Sn atom, as our fit to measured intermetallics also finds, with a wide scatter. That changes its energy above the hull only where elemental Sn is a competing phase."], "values": {"formation_energy_eV_per_atom": -0.782, "energy_above_hull_meV_per_atom": 16, "cohesive_energy_eV_per_atom": 3.38, "band_gap_eV": 0.0, "states_at_fermi_level_per_eV_per_atom": 0.89, "unenhanced_sommerfeld_coefficient_mJ_per_K2_per_mol_of_atoms": 2.11, "density_g_per_cm3": 4.6, "volume_Å3_per_atom": 34.87, "magnetic_order": "none", "formation_energy_with_spin_orbit_eV_per_atom": -0.787, "band_gap_with_spin_orbit_eV": 0.0, "states_at_fermi_level_with_spin_orbit_per_eV_per_atom": 0.86, "dimensions_of_bonding": 3, "is_polar": false, "nearest_neighbours_Å": {"Sn–Sn": 2.91, "Ca–Sn": 3.27, "Ba–Sn": 3.54}, "neighbours": {"Ba": "7 Sn at 3.54 to 3.99 Å, 4 Ca at 4.10 to 4.25 Å and 3 Ba (2 at 4.43 and 1 at 4.47 Å)", "Ca1": "6 Sn (2 at 3.37, 2 at 3.51 and 2 at 3.58 Å), 4 Ca at 3.82 Å and 4 Ba (2 at 4.10 and 2 at 4.13 Å)", "Ca2": "6 Sn at 3.27 to 3.40 Å, 2 Ca at 3.82 Å and 2 Ba at 4.24 and 4.25 Å", "Sn1": "1 Sn at 2.92 Å, 5 Ca at 3.27 to 3.51 Å and 3 Ba (1 at 3.61 and 2 at 3.65 Å)", "Sn2": "1 Sn at 2.91 Å, 4 Ca (2 at 3.30, 1 at 3.35 and 1 at 3.58 Å) and 4 Ba at 3.54 to 3.99 Å"}, "lowest_mixture_of_other_formulas": [{"formula": "BaSn", "space_group": "Cmcm", "share_of_atoms": 0.444, "formation_energy_eV_per_atom": -0.846, "structure_is_from": "the Materials Project"}, {"formula": "Ca2Sn", "space_group": "Pnma", "share_of_atoms": 0.333, "formation_energy_eV_per_atom": -0.766, "structure_is_from": "the Materials Project"}, {"formula": "CaSn", "space_group": "Cmcm", "share_of_atoms": 0.222, "formation_energy_eV_per_atom": -0.75, "structure_is_from": "the Materials Project"}], "energy_above_that_mixture_meV_per_atom": 16}, "structure": {"cell": {"a": 8.877, "b": 8.799, "c": 8.435, "beta": 107.73}, "sites": [["Ba", "4e", 0.3063, 0.1724, 0.4289], ["Ca", "2a", 0, 0, 0], ["Ca", "4e", 0.2501, 0.6776, 0.2511], ["Sn", "4e", 0.0028, 0.6187, 0.8802], ["Sn", "4e", 0.4218, 0.5342, 0.6245]], "relaxed_in": "r²SCAN", "before_relaxation": {"source": "a calculated one from the Alexandria database", "space_group": "P2_1/c", "cell": {"a": 8.891, "b": 8.809, "c": 8.454, "beta": 107.83}, "sites": [["Ba", "4e", 0.3078, 0.1718, 0.4305], ["Ca", "2a", 0, 0, 0], ["Ca", "4e", 0.2506, 0.6766, 0.251], ["Sn", "4e", 0.0019, 0.6198, 0.8786], ["Sn", "4e", 0.422, 0.5349, 0.6265]]}}, "notes_on_the_results": {"notes": ["The relaxed crystal is itself among the listed phases, one from Alexandria.", "No lower state came from starting with parallel or opposed spins."]}, "run_times": {"relaxation_and_ground_state": ["The learned potential PET-MAD, first guess at the structure, which DFT may not use (18 atoms): 14 s on 4 vCPUs (AMD EPYC).", "r²SCAN single point (18 atoms, 16 k-points, spin-polarised): 77 s on 4 vCPUs (AMD EPYC).", "r²SCAN single point, 9 runs (18 atoms): from 13 s (48 k-points, light settings) to 35 s (48 k-points, spin-polarised, light settings) on 16 vCPUs (AMD EPYC), summing to 3.9 min.", "r²SCAN relaxation (18 atoms, 72 k-points, 6 steps): 35 s on 16 vCPUs (AMD EPYC).", "r²SCAN single point with band energies (18 atoms, 72 k-points, bands at 106 k-points): 38 s on 16 vCPUs (AMD EPYC).", "r²SCAN single point with density of states (18 atoms, 36 k-points, 288-point k-mesh for the density of states): 29 s on 16 vCPUs (AMD EPYC).", "r²SCAN+SOC single point with density of states (18 atoms, 36 k-points, 288-point k-mesh for the density of states): 82 s on 16 vCPUs (AMD EPYC).", "Together these used 1.9 vCPU-hours."]}}